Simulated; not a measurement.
{"formula": "MgSn(BO3)2", "space_group": "R-3", "property": "electronic permittivity and Born charges", "method": {"name": "HSE06 perturbation theory, with the ions held, on the structure from r²SCAN", "program": "dft", "known_error": "In our tests of HSE06 on 19 crystals without moments, the electronic permittivity was typically 2% from the measured one, and at worst 35% too low."}, "notes": ["The indices and the reflectance, at normal incidence, hold well below the gap and above the vibrations, and the polarisability is by Clausius and Mossotti's relation. A single permittivity is a mean over directions, and the single index and the reflectance follow from the mean electronic permittivity. The principal indices are listed lowest first, and the birefringence is their spread.", "Tensors have x along a and y in the plane of a and b, and a Born tensor is that of the atom at its site's listed position, with a row for each direction of the field.", "The structure's stability wasn't tested in HSE06.", "The values leave out spin–orbit coupling.", "The remaining notes are on the crystal's structure and ground state.", "The gap in r²SCAN is typically 20 to 30% too narrow, by our tests."], "values": {"electronic_permittivity": 3.1, "refractive_index": 1.76, "principal_refractive_indices": [1.681, 1.798, 1.798], "birefringence": 0.117, "reflectance_below_the_gap": 0.076, "electronic_polarisability_Å3_per_formula_unit": 9.41, "electronic_permittivity_tensor": [[3.23, 0, 0], [0, 3.23, 0], [0, 0, 2.82]], "born_charges_e": [{"site": "Mg", "mean": 2.3, "tensor": [[2.22, -0.01, 0], [0.01, 2.22, 0], [0, 0, 2.44]]}, {"site": "Sn", "mean": 4.14, "tensor": [[4.36, -0.32, 0], [0.32, 4.36, 0], [0, 0, 3.72]]}, {"site": "B", "mean": 2.21, "tensor": [[2.85, 0.4, 0], [-0.4, 2.85, 0], [0, 0, 0.93]]}, {"site": "O", "mean": -1.81, "tensor": [[-1.65, 0.25, 0.17], [0.41, -2.44, 0.26], [0.14, 0.21, -1.34]]}]}, "structure": {"cell": {"a": 4.715, "c": 14.935}, "sites": [["Mg", "3a", 0, 0, 0], ["Sn", "3b", 0, 0, 0.5], ["B", "6c", 0, 0, 0.248], ["O", "18f", 0.0023, 0.2931, 0.2485]], "relaxed_in": "r²SCAN", "starting_structure": "a calculated one from the Materials Project"}, "ground_state": {"method": "r²SCAN", "program": "dft", "energy_above_hull_meV_per_atom": 0, "magnetic_order": "none"}, "run_times": {"this_property": ["HSE06 single point (10 atoms, 25 k-points): 5 s on 16 vCPUs (AMD EPYC).", "HSE06 DFPT permittivity and Born charges with their ground state (10 atoms, 25 k-points, 72-point k-mesh for the field's response in a reduced basis, 3×3×3 k-mesh for the exact exchange in that response): 5.2 min on 32 vCPUs (AMD EPYC).", "Together these used 2.8 vCPU-hours."]}}